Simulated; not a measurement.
{"formula": "InGa2N3", "space_group": "Cc", "property": "dielectric response", "method": {"name": "r²SCAN perturbation theory, at 0 K", "program": "dft", "known_error": "In our tests against measurements, in r²SCAN, electronic permittivities of main-group and closed-shell compounds were typically 4% too high (65 crystals), and static ones under 20 were 4% off (85, mostly measured at room temperature)."}, "notes": ["In our tests on crystals that have gaps under 1.5 eV and no Pb or Bi, the electronic permittivity was up to 40% off.", "The indices and the reflectance, at normal incidence, hold well below the gap and above the vibrations, and the polarisability is by Clausius and Mossotti's relation. A single permittivity is a mean over directions, and the single index and the reflectance follow from the mean electronic permittivity. The principal indices are listed lowest first, and the birefringence is their spread.", "Tensors have x along a and y in the plane of a and b, and a Born tensor is that of the atom at its site's listed position, with a row for each direction of the field. An element's sites are numbered in the structure's order.", "The listed frequencies are harmonic, at Γ and transverse, with each degenerate set given once. Stability away from Γ wasn't calculated.", "The static permittivity is for a cell that keeps its shape, so it leaves out any part from a piezoelectric strain.", "The remaining notes are on the crystal's structure and ground state.", "The gap in r²SCAN is typically 20 to 30% too narrow, by our tests."], "caution": "Some of these results are doubtful; see the notes after them.", "structure": {"cell": {"a": 5.701, "b": 9.916, "c": 5.679, "beta": 109.04}, "sites": [["In", "4a", 0, 0.0869, 0], ["Ga", "4a", 0.0009, 0.4173, 0.9982], ["Ga", "4a", 0.4985, 0.2455, 0.9978], ["N", "4a", 0.359, 0.4033, 0.1035], ["N", "4a", 0.3635, 0.2354, 0.6303], ["N", "4a", 0.3991, 0.0815, 0.1325]], "relaxed_in": "r²SCAN", "starting_structure": "a calculated one from the Alexandria database"}, "values": {"static_permittivity": 11.3, "electronic_permittivity": 6.37, "ionic_permittivity": 4.91, "refractive_index": 2.52, "principal_refractive_indices": [2.516, 2.524, 2.534], "birefringence": 0.018, "reflectance_below_the_gap": 0.187, "electronic_polarisability_Å3_per_formula_unit": 11.6, "static_permittivity_tensor": [[11.3, 0, 0], [0, 11.2, 0], [0, 0, 11.4]], "electronic_permittivity_tensor": [[6.4, 0, 0.04], [0, 6.37, 0], [0.04, 0, 6.35]], "born_charges_e": [{"site": "In", "mean": 2.88, "tensor": [[2.89, 0.03, 0], [0.04, 2.9, 0.07], [-0.01, -0.09, 2.85]]}, {"site": "Ga1", "mean": 2.72, "tensor": [[2.74, -0.16, -0.04], [0.14, 2.71, 0.01], [-0.03, -0.01, 2.72]]}, {"site": "Ga2", "mean": 2.73, "tensor": [[2.71, 0.13, 0.04], [-0.17, 2.73, -0.08], [0.05, 0.11, 2.75]]}, {"site": "N1", "mean": -2.78, "tensor": [[-2.9, 0.14, -0.01], [0.13, -2.78, -0.07], [-0.05, -0.05, -2.65]]}, {"site": "N2", "mean": -2.77, "tensor": [[-2.81, 0.14, -0.06], [0.15, -2.66, -0.1], [-0.05, -0.03, -2.83]]}, {"site": "N3", "mean": -2.78, "tensor": [[-2.63, 0, 0.07], [0.02, -2.89, -0.01], [0.09, 0.02, -2.83]]}], "infrared_active_frequencies_cm-1": [106, 114, 137, 145, 164, 175, 191, 205, 220, 222, 269, 272, 277, 278, 308, 503, 509, 513, 526, 531, 543, 549, 558, 573, 580, 593, 625, 627, 641, 641, 650, 662, 664], "permittivity_that_each_adds": [0.0, 0.0, 0.0, 0.04, 0.02, 0.01, 0.03, 0.0, 0.0, 0.02, 0.01, 0.01, 0.0, 0.0, 0.0, 1.56, 1.48, 1.35, 0.14, 0.05, 0.04, 0.04, 0.01, 0.03, 0.0, 0.01, 0.0, 0.01, 0.0, 0.0, 0.01, 0.01, 0.04], "other_optical_frequencies_cm-1": [], "highest_polar_longitudinal_frequency_cm-1": 699}, "measured": ["Measured on InGa2N3 (alloy, P63mc): electronic permittivity 5.48 (film, NIR-UV spectroscopic ellipsometry)."], "ground_state": {"method": "r²SCAN", "program": "dft", "energy_above_hull_meV_per_atom": 37, "magnetic_order": "none"}, "notes_on_the_results": {"notes": ["The k-mesh may be coarse for the vibrations. It wasn't refined further, since a small error in their forces would change the static permittivity by under 4%.", "The least direct gap is only 1.16 eV in r²SCAN, whose gaps are usually too narrow, so the electronic permittivity and the figures that grow with it may be too large. In our tests r²SCAN's ε∞ was 7% above measurement in GaAs, but 29% in Cu₂O, whose band edge has d states.", "Of the 4.91 that the ions add to the mean permittivity, 1.56 comes from the vibration at 503 cm⁻¹ (kinetic energy 86% N and 11% Ga), 1.48 from that at 509 cm⁻¹ (85% N and 14% Ga) and 1.35 from that at 513 cm⁻¹ (86% N and 11% Ga). The polar vibrations' mean frequency, weighted by what each adds and taken over inverse squares, is 503 cm⁻¹. That leaves out those under 205 cm⁻¹, which together add only 0.10.", "The lowest optical vibration's kinetic energy is 69% In and 23% Ga, and the highest one's 97% N.", "The remaining notes are on the crystal's structure and ground state.", "Another structure of this formula, one from the Materials Project in space group Cmc2_1, lies 25 meV per atom below the crystal."]}, "run_times": {"this_property": ["r²SCAN DFPT Γ-point phonons, permittivity and Born charges with their ground state (12 atoms, 160 k-points, 900-point k-mesh for the density and further k-points of its own for the field's response): 3.8 min on 16 vCPUs (AMD EPYC)."]}}